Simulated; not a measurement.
{"series": "A molecule breaks one of a surface atom's bonds (the etchant: HF; the proton's relay: HF; the surface: amorphous SiO₂ with 4.1 OH per nm²; the site: 2; the atom's bonds to the solid: 2; the kind of bond: an end group's)", "what_changes": "the atom's end groups", "about": "These values are gathered from the members' own records, and the series may have further members that aren't given here. A pair of members is compared in the methods that have both. The methods disagree on it if two put it in opposite orders, each by more than any stated margin, and it's otherwise too close to tell if one is within that margin. Signs are counted likewise. A percentage is null where the mean size is within the margin. Agreement between methods doesn't show that they're right.", "quantities": [{"quantity": "the barrier from the lowest earlier minimum on the surface to the saddle, in eV", "methods_and_checks": ["Plane-wave PAW DFT on slabs in the DFT code, with no zero-point terms. A learned potential proposed the structures, r²SCAN+rVV10 converged them, and any other method is a single point on those. Where 17 saddles from the same search were set against experiments, mostly for small molecules on silicon and metals, r²SCAN+rVV10's energy from the gas was off by 0.38 eV on average (70% of their mean size), and too low in 16. Against seven measured activation energies of eliminations from silanes, halodisilanes and germanes in the gas, r²SCAN+rVV10 with zero-point terms was off by 0.18 eV on average (8%), and missed our mark on the changes between like reactions (0.28 eV off, or about 100% of their mean size). On those molecules ωB97M-V (7%) and CCSD(T) (5%) met our marks. The highest step of one atom's removal didn't predict the measured activation energies of eight whole etches of Si and SiO₂, and missed our mark. Three of those, all by halogens or their atoms, had a stage for which no path to a stable product was found, and the other five were off by 0.8 eV on average (about 80%). RPBE has no dispersion term, so can put a state that dispersion binds, as it does a large adsorbed molecule, far too high. The methods' agreement is therefore also counted without it. A value “on a cluster” is a hybrid's on the slab, corrected to the named method on a cluster that is cut from it, and so isn't independent of that hybrid's."], "members": [{"member": "(OH)₂, bond to OH", "note": "Its own record lists a doubt. It counts from an adsorbed form off the path, and 0.55 eV of it in r²SCAN+rVV10 is only the rise from there to the path's start.", "r²SCAN+rVV10": 0.84, "CCSD(T) on a cluster": 1.11, "HSE06-D3(BJ)": 0.94, "rev-vdW-DF2": 0.83, "RPBE": 0.94, "ωB97M-V": 0.97}, {"member": "F(OH), bond to OH", "note": "Its own record lists a doubt.", "r²SCAN+rVV10": 0.73, "CCSD(T) on a cluster": 0.99, "HSE06-D3(BJ)": 0.83, "rev-vdW-DF2": 0.69, "RPBE": 0.8, "ωB97M-V": 0.86}], "agreement": {"margin": 0.03, "all methods but CCSD(T) on a cluster and RPBE": {"on_each_member's_sign": {"agree": 2, "disagree": 0}, "on_each_pair's_order": {"agree": 1, "disagree": 0}}, "all methods": {"on_each_member's_sign": {"agree": 2, "disagree": 0}, "on_each_pair's_order": {"agree": 1, "disagree": 0}}, "HSE06-D3(BJ) against r²SCAN+rVV10": {"on_each_member's_sign": {"agree": 2, "disagree": 0}, "on_each_pair's_order": {"agree": 1, "disagree": 0}, "mean_difference": 0.1, "mean_absolute_difference_as_percent_of_the_mean_size": 12.7, "mean_absolute_difference_in_changes_between_members_as_percent_of_their_mean_size": 0.0}, "rev-vdW-DF2 against r²SCAN+rVV10": {"on_each_member's_sign": {"agree": 2, "disagree": 0}, "on_each_pair's_order": {"agree": 1, "disagree": 0}, "mean_difference": -0.025, "mean_absolute_difference_as_percent_of_the_mean_size": 3.2, "mean_absolute_difference_in_changes_between_members_as_percent_of_their_mean_size": 27.3}, "ωB97M-V against r²SCAN+rVV10": {"on_each_member's_sign": {"agree": 2, "disagree": 0}, "on_each_pair's_order": {"agree": 1, "disagree": 0}, "mean_difference": 0.13, "mean_absolute_difference_as_percent_of_the_mean_size": 16.6, "mean_absolute_difference_in_changes_between_members_as_percent_of_their_mean_size": 0.0}, "CCSD(T) on a cluster against r²SCAN+rVV10": {"on_each_member's_sign": {"agree": 2, "disagree": 0}, "on_each_pair's_order": {"agree": 1, "disagree": 0}, "mean_difference": 0.265, "mean_absolute_difference_as_percent_of_the_mean_size": 33.8, "mean_absolute_difference_in_changes_between_members_as_percent_of_their_mean_size": 9.1}, "RPBE against r²SCAN+rVV10": {"on_each_member's_sign": {"agree": 2, "disagree": 0}, "on_each_pair's_order": {"agree": 1, "disagree": 0}, "mean_difference": 0.085, "mean_absolute_difference_as_percent_of_the_mean_size": 10.8, "mean_absolute_difference_in_changes_between_members_as_percent_of_their_mean_size": 27.3}}}, {"quantity": "the largest rise on the whole way from the reactants to the products, any desorption included, in eV", "methods_and_checks": ["Plane-wave PAW DFT on slabs in the DFT code, with no zero-point terms. A learned potential proposed the structures, r²SCAN+rVV10 converged them, and any other method is a single point on those. Where 17 saddles from the same search were set against experiments, mostly for small molecules on silicon and metals, r²SCAN+rVV10's energy from the gas was off by 0.38 eV on average (70% of their mean size), and too low in 16. Against seven measured activation energies of eliminations from silanes, halodisilanes and germanes in the gas, r²SCAN+rVV10 with zero-point terms was off by 0.18 eV on average (8%), and missed our mark on the changes between like reactions (0.28 eV off, or about 100% of their mean size). On those molecules ωB97M-V (7%) and CCSD(T) (5%) met our marks. The highest step of one atom's removal didn't predict the measured activation energies of eight whole etches of Si and SiO₂, and missed our mark. Three of those, all by halogens or their atoms, had a stage for which no path to a stable product was found, and the other five were off by 0.8 eV on average (about 80%). RPBE has no dispersion term, so can put a state that dispersion binds, as it does a large adsorbed molecule, far too high. The methods' agreement is therefore also counted without it. A value “on a cluster” is a hybrid's on the slab, corrected to the named method on a cluster that is cut from it, and so isn't independent of that hybrid's."], "members": [{"member": "(OH)₂, bond to OH", "note": "Its own record lists a doubt. It counts from an adsorbed form off the path, and 0.55 eV of it in r²SCAN+rVV10 is only the rise from there to the path's start. It includes the relay's own desorption.", "r²SCAN+rVV10": 1.24, "CCSD(T) on a cluster": 1.11, "HSE06-D3(BJ)": 1.15, "rev-vdW-DF2": 1.14, "RPBE": 0.94, "ωB97M-V": 1.12}, {"member": "F(OH), bond to OH", "note": "Its own record lists a doubt. It includes the relay's own desorption.", "r²SCAN+rVV10": 1.06, "CCSD(T) on a cluster": 0.99, "HSE06-D3(BJ)": 0.92, "rev-vdW-DF2": 0.9, "RPBE": 0.8, "ωB97M-V": 0.95}], "agreement": {"margin": 0.03, "all methods but CCSD(T) on a cluster and RPBE": {"on_each_member's_sign": {"agree": 2, "disagree": 0}, "on_each_pair's_order": {"agree": 1, "disagree": 0}}, "all methods": {"on_each_member's_sign": {"agree": 2, "disagree": 0}, "on_each_pair's_order": {"agree": 1, "disagree": 0}}, "HSE06-D3(BJ) against r²SCAN+rVV10": {"on_each_member's_sign": {"agree": 2, "disagree": 0}, "on_each_pair's_order": {"agree": 1, "disagree": 0}, "mean_difference": -0.115, "mean_absolute_difference_as_percent_of_the_mean_size": 10.0, "mean_absolute_difference_in_changes_between_members_as_percent_of_their_mean_size": 27.8}, "rev-vdW-DF2 against r²SCAN+rVV10": {"on_each_member's_sign": {"agree": 2, "disagree": 0}, "on_each_pair's_order": {"agree": 1, "disagree": 0}, "mean_difference": -0.13, "mean_absolute_difference_as_percent_of_the_mean_size": 11.3, "mean_absolute_difference_in_changes_between_members_as_percent_of_their_mean_size": 33.3}, "ωB97M-V against r²SCAN+rVV10": {"on_each_member's_sign": {"agree": 2, "disagree": 0}, "on_each_pair's_order": {"agree": 1, "disagree": 0}, "mean_difference": -0.115, "mean_absolute_difference_as_percent_of_the_mean_size": 10.0, "mean_absolute_difference_in_changes_between_members_as_percent_of_their_mean_size": 5.6}, "CCSD(T) on a cluster against r²SCAN+rVV10": {"on_each_member's_sign": {"agree": 2, "disagree": 0}, "on_each_pair's_order": {"agree": 1, "disagree": 0}, "mean_difference": -0.1, "mean_absolute_difference_as_percent_of_the_mean_size": 8.7, "mean_absolute_difference_in_changes_between_members_as_percent_of_their_mean_size": 33.3}, "RPBE against r²SCAN+rVV10": {"on_each_member's_sign": {"agree": 2, "disagree": 0}, "on_each_pair's_order": {"agree": 1, "disagree": 0}, "mean_difference": -0.28, "mean_absolute_difference_as_percent_of_the_mean_size": 24.3, "mean_absolute_difference_in_changes_between_members_as_percent_of_their_mean_size": 22.2}}}, {"quantity": "the saddle's energy from the gas, in eV", "methods_and_checks": ["Plane-wave PAW DFT on slabs in the DFT code, with no zero-point terms. A learned potential proposed the structures, r²SCAN+rVV10 converged them, and any other method is a single point on those. Where 17 saddles from the same search were set against experiments, mostly for small molecules on silicon and metals, r²SCAN+rVV10's energy from the gas was off by 0.38 eV on average (70% of their mean size), and too low in 16. Against seven measured activation energies of eliminations from silanes, halodisilanes and germanes in the gas, r²SCAN+rVV10 with zero-point terms was off by 0.18 eV on average (8%), and missed our mark on the changes between like reactions (0.28 eV off, or about 100% of their mean size). On those molecules ωB97M-V (7%) and CCSD(T) (5%) met our marks. The highest step of one atom's removal didn't predict the measured activation energies of eight whole etches of Si and SiO₂, and missed our mark. Three of those, all by halogens or their atoms, had a stage for which no path to a stable product was found, and the other five were off by 0.8 eV on average (about 80%). RPBE has no dispersion term, so can put a state that dispersion binds, as it does a large adsorbed molecule, far too high. The methods' agreement is therefore also counted without it. A value “on a cluster” is a hybrid's on the slab, corrected to the named method on a cluster that is cut from it, and so isn't independent of that hybrid's."], "members": [{"member": "(OH)₂, bond to OH", "note": "Its own record lists a doubt.", "r²SCAN+rVV10": -0.62, "CCSD(T) on a cluster": -0.2, "HSE06-D3(BJ)": -0.32, "rev-vdW-DF2": -0.44, "RPBE": 0.38, "ωB97M-V": -0.36}, {"member": "F(OH), bond to OH", "note": "Its own record lists a doubt.", "r²SCAN+rVV10": -0.53, "CCSD(T) on a cluster": -0.08, "HSE06-D3(BJ)": -0.23, "rev-vdW-DF2": -0.39, "RPBE": 0.43, "ωB97M-V": -0.25}], "agreement": {"margin": 0.03, "all methods but CCSD(T) on a cluster and RPBE": {"on_each_member's_sign": {"agree": 2, "disagree": 0}, "on_each_pair's_order": {"agree": 1, "disagree": 0}}, "all methods": {"on_each_member's_sign": {"agree": 0, "disagree": 2}, "on_each_pair's_order": {"agree": 1, "disagree": 0}}, "HSE06-D3(BJ) against r²SCAN+rVV10": {"on_each_member's_sign": {"agree": 2, "disagree": 0}, "on_each_pair's_order": {"agree": 1, "disagree": 0}, "mean_difference": 0.3, "mean_absolute_difference_as_percent_of_the_mean_size": 52.2, "mean_absolute_difference_in_changes_between_members_as_percent_of_their_mean_size": 0.0}, "rev-vdW-DF2 against r²SCAN+rVV10": {"on_each_member's_sign": {"agree": 2, "disagree": 0}, "on_each_pair's_order": {"agree": 1, "disagree": 0}, "mean_difference": 0.16, "mean_absolute_difference_as_percent_of_the_mean_size": 27.8, "mean_absolute_difference_in_changes_between_members_as_percent_of_their_mean_size": 44.4}, "ωB97M-V against r²SCAN+rVV10": {"on_each_member's_sign": {"agree": 2, "disagree": 0}, "on_each_pair's_order": {"agree": 1, "disagree": 0}, "mean_difference": 0.27, "mean_absolute_difference_as_percent_of_the_mean_size": 47.0, "mean_absolute_difference_in_changes_between_members_as_percent_of_their_mean_size": 22.2}, "CCSD(T) on a cluster against r²SCAN+rVV10": {"on_each_member's_sign": {"agree": 2, "disagree": 0}, "on_each_pair's_order": {"agree": 1, "disagree": 0}, "mean_difference": 0.435, "mean_absolute_difference_as_percent_of_the_mean_size": 75.7, "mean_absolute_difference_in_changes_between_members_as_percent_of_their_mean_size": 33.3}, "RPBE against r²SCAN+rVV10": {"on_each_member's_sign": {"agree": 0, "disagree": 2}, "on_each_pair's_order": {"agree": 1, "disagree": 0}, "mean_difference": 0.98, "mean_absolute_difference_as_percent_of_the_mean_size": 170.4, "mean_absolute_difference_in_changes_between_members_as_percent_of_their_mean_size": 44.4}}}, {"quantity": "the adsorption energy, in eV", "methods_and_checks": ["Plane-wave PAW DFT on slabs in the DFT code, with no zero-point terms. A learned potential proposed the structures, r²SCAN+rVV10 converged them, and any other method is a single point on those. Where 17 saddles from the same search were set against experiments, mostly for small molecules on silicon and metals, r²SCAN+rVV10's energy from the gas was off by 0.38 eV on average (70% of their mean size), and too low in 16. Against seven measured activation energies of eliminations from silanes, halodisilanes and germanes in the gas, r²SCAN+rVV10 with zero-point terms was off by 0.18 eV on average (8%), and missed our mark on the changes between like reactions (0.28 eV off, or about 100% of their mean size). On those molecules ωB97M-V (7%) and CCSD(T) (5%) met our marks. The highest step of one atom's removal didn't predict the measured activation energies of eight whole etches of Si and SiO₂, and missed our mark. Three of those, all by halogens or their atoms, had a stage for which no path to a stable product was found, and the other five were off by 0.8 eV on average (about 80%). RPBE has no dispersion term, so can put a state that dispersion binds, as it does a large adsorbed molecule, far too high. The methods' agreement is therefore also counted without it. A value “on a cluster” is a hybrid's on the slab, corrected to the named method on a cluster that is cut from it, and so isn't independent of that hybrid's."], "members": [{"member": "(OH)₂, bond to OH", "note": "Its own record lists a doubt.", "r²SCAN+rVV10": -1.47, "CCSD(T) on a cluster": -1.3, "HSE06-D3(BJ)": -1.26, "rev-vdW-DF2": -1.27, "RPBE": -0.56, "ωB97M-V": -1.34}, {"member": "F(OH), bond to OH", "note": "Its own record lists a doubt.", "r²SCAN+rVV10": -1.26, "CCSD(T) on a cluster": -1.08, "HSE06-D3(BJ)": -1.06, "rev-vdW-DF2": -1.08, "RPBE": -0.37, "ωB97M-V": -1.11}], "agreement": {"margin": 0.03, "all methods but CCSD(T) on a cluster and RPBE": {"on_each_member's_sign": {"agree": 2, "disagree": 0}, "on_each_pair's_order": {"agree": 1, "disagree": 0}}, "all methods": {"on_each_member's_sign": {"agree": 2, "disagree": 0}, "on_each_pair's_order": {"agree": 1, "disagree": 0}}, "HSE06-D3(BJ) against r²SCAN+rVV10": {"on_each_member's_sign": {"agree": 2, "disagree": 0}, "on_each_pair's_order": {"agree": 1, "disagree": 0}, "mean_difference": 0.205, "mean_absolute_difference_as_percent_of_the_mean_size": 15.0, "mean_absolute_difference_in_changes_between_members_as_percent_of_their_mean_size": 4.8}, "rev-vdW-DF2 against r²SCAN+rVV10": {"on_each_member's_sign": {"agree": 2, "disagree": 0}, "on_each_pair's_order": {"agree": 1, "disagree": 0}, "mean_difference": 0.19, "mean_absolute_difference_as_percent_of_the_mean_size": 13.9, "mean_absolute_difference_in_changes_between_members_as_percent_of_their_mean_size": 9.5}, "ωB97M-V against r²SCAN+rVV10": {"on_each_member's_sign": {"agree": 2, "disagree": 0}, "on_each_pair's_order": {"agree": 1, "disagree": 0}, "mean_difference": 0.14, "mean_absolute_difference_as_percent_of_the_mean_size": 10.3, "mean_absolute_difference_in_changes_between_members_as_percent_of_their_mean_size": 9.5}, "CCSD(T) on a cluster against r²SCAN+rVV10": {"on_each_member's_sign": {"agree": 2, "disagree": 0}, "on_each_pair's_order": {"agree": 1, "disagree": 0}, "mean_difference": 0.175, "mean_absolute_difference_as_percent_of_the_mean_size": 12.8, "mean_absolute_difference_in_changes_between_members_as_percent_of_their_mean_size": 4.8}, "RPBE against r²SCAN+rVV10": {"on_each_member's_sign": {"agree": 2, "disagree": 0}, "on_each_pair's_order": {"agree": 1, "disagree": 0}, "mean_difference": 0.9, "mean_absolute_difference_as_percent_of_the_mean_size": 65.9, "mean_absolute_difference_in_changes_between_members_as_percent_of_their_mean_size": 9.5}}}, {"quantity": "the reaction energy, in eV", "methods_and_checks": ["Plane-wave PAW DFT on slabs in the DFT code, with no zero-point terms. A learned potential proposed the structures, r²SCAN+rVV10 converged them, and any other method is a single point on those. Where 17 saddles from the same search were set against experiments, mostly for small molecules on silicon and metals, r²SCAN+rVV10's energy from the gas was off by 0.38 eV on average (70% of their mean size), and too low in 16. Against seven measured activation energies of eliminations from silanes, halodisilanes and germanes in the gas, r²SCAN+rVV10 with zero-point terms was off by 0.18 eV on average (8%), and missed our mark on the changes between like reactions (0.28 eV off, or about 100% of their mean size). On those molecules ωB97M-V (7%) and CCSD(T) (5%) met our marks. The highest step of one atom's removal didn't predict the measured activation energies of eight whole etches of Si and SiO₂, and missed our mark. Three of those, all by halogens or their atoms, had a stage for which no path to a stable product was found, and the other five were off by 0.8 eV on average (about 80%). RPBE has no dispersion term, so can put a state that dispersion binds, as it does a large adsorbed molecule, far too high. The methods' agreement is therefore also counted without it. A value “on a cluster” is a hybrid's on the slab, corrected to the named method on a cluster that is cut from it, and so isn't independent of that hybrid's."], "members": [{"member": "(OH)₂, bond to OH", "note": "Its own record lists a doubt. It's to the lowest product found. The path's own is -0.23 eV in r²SCAN+rVV10.", "r²SCAN+rVV10": -0.31, "CCSD(T) on a cluster": -0.3, "HSE06-D3(BJ)": -0.27, "rev-vdW-DF2": -0.27, "RPBE": -0.41, "ωB97M-V": -0.29}, {"member": "F(OH), bond to OH", "note": "Its own record lists a doubt.", "r²SCAN+rVV10": -0.26, "CCSD(T) on a cluster": -0.26, "HSE06-D3(BJ)": -0.14, "rev-vdW-DF2": -0.17, "RPBE": -0.16, "ωB97M-V": -0.24}], "agreement": {"margin": 0.03, "all methods but CCSD(T) on a cluster and RPBE": {"on_each_member's_sign": {"agree": 2, "disagree": 0}, "on_each_pair's_order": {"agree": 1, "disagree": 0}}, "all methods": {"on_each_member's_sign": {"agree": 2, "disagree": 0}, "on_each_pair's_order": {"agree": 1, "disagree": 0}}, "HSE06-D3(BJ) against r²SCAN+rVV10": {"on_each_member's_sign": {"agree": 2, "disagree": 0}, "on_each_pair's_order": {"agree": 1, "disagree": 0}, "mean_difference": 0.08, "mean_absolute_difference_as_percent_of_the_mean_size": 28.1, "mean_absolute_difference_in_changes_between_members_as_percent_of_their_mean_size": 160.0}, "rev-vdW-DF2 against r²SCAN+rVV10": {"on_each_member's_sign": {"agree": 2, "disagree": 0}, "on_each_pair's_order": {"agree": 1, "disagree": 0}, "mean_difference": 0.065, "mean_absolute_difference_as_percent_of_the_mean_size": 22.8, "mean_absolute_difference_in_changes_between_members_as_percent_of_their_mean_size": 100.0}, "ωB97M-V against r²SCAN+rVV10": {"on_each_member's_sign": {"agree": 2, "disagree": 0}, "on_each_pair's_order": {"agree": 1, "disagree": 0}, "mean_difference": 0.02, "mean_absolute_difference_as_percent_of_the_mean_size": 7.0, "mean_absolute_difference_in_changes_between_members_as_percent_of_their_mean_size": 0.0}, "CCSD(T) on a cluster against r²SCAN+rVV10": {"on_each_member's_sign": {"agree": 2, "disagree": 0}, "on_each_pair's_order": {"agree": 1, "disagree": 0}, "mean_difference": 0.005, "mean_absolute_difference_as_percent_of_the_mean_size": 1.8, "mean_absolute_difference_in_changes_between_members_as_percent_of_their_mean_size": 20.0}, "RPBE against r²SCAN+rVV10": {"on_each_member's_sign": {"agree": 2, "disagree": 0}, "on_each_pair's_order": {"agree": 1, "disagree": 0}, "mean_difference": 0.0, "mean_absolute_difference_as_percent_of_the_mean_size": 35.1, "mean_absolute_difference_in_changes_between_members_as_percent_of_their_mean_size": 400.0}}}]}